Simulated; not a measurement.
{"formula": "BaMg2Zn6", "space_group": "Immm", "property": "electric field gradients and quadrupole couplings", "method": {"name": "r²SCAN", "program": "dft", "known_error": "In our tests on 74 crystals, 83 quadrupole couplings of various elements lay typically 10% from the measured ones, and within 25% four times in five, though small ones can be far off."}, "notes": ["The gradients are for atoms at rest. Vzz is the tensor's principal value of largest size. A coupling is the size of eQVzz/h, for the isotope's tabulated quadrupole moment Q (Stone, IAEA, INDC(NDS)-0833, 2021). A site's number counts its element's sites in the structure's order."], "caution": "Some of these results are doubtful; see the notes after them.", "values": {"sites": {"Ba": {"Vzz_1e21_V_per_m2": 3.68, "asymmetry": 0.25, "isotope": "137Ba", "quadrupole_coupling_size_MHz": 21.0, "highest_NQR_line_MHz": 10.6}, "Mg": {"Vzz_1e21_V_per_m2": -0.68, "asymmetry": 0.91, "isotope": "25Mg", "quadrupole_coupling_size_MHz": 3.28, "highest_NQR_line_MHz": 0.881}, "Zn1": {"Vzz_1e21_V_per_m2": -2.98, "asymmetry": 0.63, "Vzz_axis": "along c (towards a neighbouring Zn)", "isotope": "67Zn", "quadrupole_coupling_size_MHz": 8.78, "highest_NQR_line_MHz": 2.47}, "Zn2": {"Vzz_1e21_V_per_m2": -3.0, "asymmetry": 0.79, "Vzz_axis": "along a", "isotope": "67Zn", "quadrupole_coupling_size_MHz": 8.84, "highest_NQR_line_MHz": 2.42}}}, "structure": {"cell": {"a": 4.485, "b": 7.537, "c": 11.372}, "sites": [["Ba", "2a", 0, 0, 0], ["Mg", "4j", 0.5, 0, 0.3573], ["Zn", "4h", 0, 0.1638, 0.5], ["Zn", "8l", 0, 0.1926, 0.2835]], "relaxed_in": "r²SCAN", "starting_structure": "a calculated one from the Alexandria database"}, "ground_state": {"method": "r²SCAN", "program": "dft", "energy_above_hull_meV_per_atom": 84, "magnetic_order": "none"}, "notes_on_the_results": {"notes": ["At Ba and Mg, a coarser mesh of k-points may change the gradient by up to a quarter, or by 0.04 × 10²¹ V/m² where it is small.", "Where the asymmetry is near 1, Vzz's sign and axis say little."]}, "run_times": {"this_property": ["r²SCAN single point with electric field gradients, 2 runs (9 atoms): 15 s (1,080 k-points) and 21 s (2,160 k-points) on 16 vCPUs (AMD EPYC)."]}}